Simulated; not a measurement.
{"formula": "La2Rh2Al", "space_group": "Immm", "property": "Bader charges", "method": {"name": "r²SCAN, with Bader's analysis of the density", "program": "our DFT code", "known_error": "In our tests on over 100 crystals, our DFT code's and VASP's mean charges of an element differed by 0.01 e in the median, and by about 0.3 e at most, in perchlorates, where our DFT code's match a calculation with all the electrons."}, "notes": ["A Bader charge is not an oxidation state: in a salt it's usually smaller, and in an alloy it also counts how the atoms share the space.", "Our own script averages the atoms' charges, and gives any maximum of the density on a bond between two like atoms of a non-metal or metalloid to those atoms.", "Electrons between the atoms, as in an electride, count as an atom's unless the density has a maximum there."], "caution": "The crystal's structure or ground state is in some doubt; see the notes after the results.", "structure": {"cell": {"a": 4.241, "b": 5.964, "c": 8.817}, "sites": [["La", "4i", 0, 0, 0.3022], ["Rh", "4g", 0, 0.2468, 0], ["Al", "2b", 0, 0.5, 0.5]], "relaxed_in": "r²SCAN", "starting_structure": "a calculated one from the Alexandria database"}, "values": {"mean_charges_e": {"La": 1.32, "Rh": -1.79, "Al": 0.95}, "mean_basin_volumes_Å3": {"La": 22.4, "Rh": 26.3, "Al": 14.0}}, "ground_state": {"method": "r²SCAN", "program": "our DFT code", "energy_above_hull_meV_per_atom": 28, "magnetic_order": "none"}, "notes_on_the_results": {"notes": ["The remaining notes are on the crystal's structure and ground state.", "Another structure of this formula, one from Alexandria in space group C2/c, lies 26 meV per atom below the crystal."]}, "run_times": {"this_property": ["Our DFT code, r²SCAN single point with Bader charges (5 atoms, 864 k-points): 31 s on 4 vCPUs (Intel Xeon)."]}}